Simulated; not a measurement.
{"formula": "ZnFe2O4", "space_group": "Fd-3m", "property": "the gap and the moments in a hybrid functional", "method": {"name": "a hybrid functional, starting from the crystal as relaxed in r²SCAN+U (U = 2.5 eV on Fe)", "program": "dft", "settings": {"hybrid": "r2SCAN0"}, "run_in": "r²SCAN0", "as_run": ["The DFT code calculated the crystal as relaxed in r²SCAN+U, with no atom moved and in its magnetic order, in r²SCAN0, which has 25% exact exchange at every range, with the rest of exchange and correlation from r²SCAN."], "in_general": "Bands and any moments are made self-consistent in the hybrid from the ground state's magnetic order, with atoms held and without spin–orbit coupling. The less a crystal screens, the more exact exchange it needs. In our tests against 125 nonmagnetic solids' measured gaps, HSE06 was mostly nearer where PBE0 gave under 5 eV, which averaged 0.5 too wide. PBE0 was nearer above. Beyond 6.5 eV both fell short. The DFT code gives the levels and the moments, and our own scripts find the band edges among them."}, "notes": ["The DFT code calculated the crystal as relaxed in r²SCAN+U, with no atom moved and in its magnetic order, in r²SCAN0, which has 25% exact exchange at every range, with the rest of exchange and correlation from r²SCAN."], "values": {"band_gap_by_r²SCAN0_in_eV": 4.34}, "structure": {"origin_choice": 2, "cell": {"a": 8.449}, "sites": [["Zn", "8a", 0.125, 0.125, 0.125], ["Fe", "16d", 0.5, 0.5, 0.5], ["O", "32e", 0.26, 0.26, 0.26]], "relaxed_in": "r²SCAN+U (U = 2.5 eV on Fe)", "starting_structure": "a measured one from the Crystallography Open Database"}, "notes_on_the_results": {"notes": ["Band gap (r²SCAN0): 4.34 eV, indirect. The least direct gap is 4.36 eV. That is in the zone of the magnetic cell, which is twice as large as the crystal's primitive cell and folds its bands. r²SCAN+U's own gap is 1.89 eV, and its least direct gap is 1.91 eV.", "Moments in r²SCAN0: Fe 4.13 (4.01 before), O 0.10 to 0.28 (0.10 to 0.28 before) μB, with a net moment of 0.00 μB per formula unit."]}, "run_times": {"this_calculation": ["r²SCAN0 single point with band energies (28 atoms, 32 k-points, bands at 2 k-points, spin-polarised): 4.7 min on 16 vCPUs (Intel Xeon)."]}}